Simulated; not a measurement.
{"formula": "NaCeCuTe3", "space_group": "Cmcm", "property": "electric field gradients and quadrupole couplings", "method": {"name": "r²SCAN+rVV10", "program": "dft", "known_error": "In our tests on 74 crystals, 83 quadrupole couplings of various elements lay typically 10% from the measured ones, and within 25% four times in five, though small ones can be far off."}, "notes": ["The gradients are for atoms at rest. Vzz is the tensor's principal value of largest size. A coupling is the size of eQVzz/h, for the isotope's tabulated quadrupole moment Q (Stone, IAEA, INDC(NDS)-0833, 2021). A site's number counts its element's sites in the structure's order.", "Spin–orbit coupling is left out, which can move the gradients at and beside Ce and Te. In our tests it moved some heavy elements' by next to nothing, and Bi's in Bi₂Se₃ by over half.", "The remaining notes are on the crystal's structure and ground state.", "r²SCAN leaves the 4f electron of trivalent Ce at the Fermi level, which can make an insulator a metal. A partly filled 4f shell has several states in r²SCAN, and a calculation can end in one that is up to 0.1 eV per atom above the lowest.", "r²SCAN+rVV10 puts Cu's and Ag's filled d levels too high, so such a compound's gap is typically 0.6 to 1.1 eV too narrow, and can close.", "With spin–orbit coupling a gap in r²SCAN+rVV10 is usually too narrow, so it needn't be nearer the real one than the gap without."], "caution": "Some of these results are doubtful; see the notes after them.", "structure": {"cell": {"a": 4.293, "b": 14.34, "c": 11.398}, "sites": [["Na", "4c", 0, 0.2425, 0.25], ["Ce", "4a", 0, 0, 0], ["Cu", "4c", 0, 0.5258, 0.25], ["Te", "4c", 0, 0.9176, 0.25], ["Te", "8f", 0, 0.3594, 0.5734]], "relaxed_in": "r²SCAN+rVV10", "starting_structure": "a calculated one from the Alexandria database"}, "values": {"sites": {"Na": {"Vzz_1e21_V_per_m2": -0.26, "asymmetry": 0.12, "isotope": "23Na", "quadrupole_coupling_size_MHz": 0.648, "highest_NQR_line_MHz": 0.325}, "Ce": {"Vzz_1e21_V_per_m2": null}, "Cu": {"Vzz_1e21_V_per_m2": -0.31, "asymmetry": 0.54, "Vzz_axis": "along a", "isotope": "63Cu", "quadrupole_coupling_size_MHz": 1.64, "highest_NQR_line_MHz": 0.857}, "Te1": {"Vzz_1e21_V_per_m2": 12.1, "asymmetry": 0.84}, "Te2": {"Vzz_1e21_V_per_m2": 15.1, "asymmetry": 0.05}}}, "ground_state": {"method": "r²SCAN+rVV10", "program": "dft", "energy_above_hull_meV_per_atom": 43, "magnetic_order": "none"}, "notes_on_the_results": {"notes": ["In 10²¹ V/m², Vzz comes out as −1.75 (asymmetry 0.53) at Ce. That isn't given as a value, since the f shell may be partly filled, and this calculation can't be relied on for which of its orbitals are filled.", "By Löwdin's projections, Cu's d orbitals hold 9.78 electrons, and dxy + dx²−y² − (dxz + dyz)/2 − dz² is −0.02, with z along the axis of Vzz. These counts move charge from anions to cations, so they compare only between sites with like neighbours, and to about 0.03 electron. A positive imbalance makes Vzz more positive, but uneven p orbitals, which aren't counted, often outweigh it.", "Where the asymmetry is near 1, Vzz's sign and axis say little.", "The remaining notes are on the crystal's structure and ground state.", "Its Ce comes out tetravalent, with no moment, which is doubtful in a compound without N, O, F or Cl: in our tests Ce was trivalent in all 30 such compounds that had a gap and a measured structure, though most of their formulas ask for that. So the real crystal, if it exists, may have moments on Ce, and then a narrower gap or none, whatever the method's usual error."]}, "run_times": {"this_property": ["r²SCAN+rVV10 single point with electric field gradients (12 atoms, 108 k-points): 2.1 min on 4 vCPUs (AMD EPYC).", "r²SCAN+rVV10 single point (12 atoms, 108 k-points): 1.7 min on 4 vCPUs (AMD EPYC).", "Together these used 15 vCPU-minutes."]}}